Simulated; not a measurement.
{"formula": "Fe2VSe3", "space_group": "P2_1/m", "property": "magnetic ground state among collinear orders", "method": {"name": "r²SCAN+rVV10", "program": "dft", "known_error": "On insulators without a U in our tests, it told rightly whether a magnet has a net moment or is an antiferromagnet in 124 of 135, missed measured ordered moments by 0.4 μB on average, and gave an order to 9 of 22 that really have none. Its competing phases and elements may have used any of our builds. Put on one zero, their energies agreed within 0.13 meV per atom in nine of ten, but about one magnetic run in fifty ended in another state."}, "notes": ["The moments are spins alone, and a site's is that within a sphere whose radius is about 0.4 of its atom's shortest bond.", "A label such as Fe1 counts that element's sites, in the structure's order.", "r²SCAN's large moments can open a gap in a chalcogenide or pnictide of Fe, Co or Ni that is really a metal, as FeSe is, though a real gap may also be over twice as wide.", "r²SCAN puts the magnetic metals Cr, Fe and Co too low in energy beside many of their compounds, so this crystal's energy above the hull may be too high."], "caution": "Some of these results are doubtful; see the notes after them.", "structure": {"cell": {"a": 7.163, "b": 3.6, "c": 9.548, "beta": 100.42}, "sites": [["Fe", "2e", 0.0542, 0.25, 0.435], ["Fe", "2e", 0.616, 0.25, 0.0899], ["V", "2e", 0.2272, 0.25, 0.7106], ["Se", "2e", 0.5701, 0.25, 0.8323], ["Se", "2e", 0.7122, 0.25, 0.4768], ["Se", "2e", 0.9476, 0.25, 0.1756]], "relaxed_in": "r²SCAN+rVV10", "starting_structure": "a calculated one from the Alexandria database"}, "values": {"magnetic_order": "antiferromagnetic", "kind_of_order_is_decided_in_this_method": true, "net_moment_μB_per_formula_unit": 0.0, "site_moments_μB": {"Fe1": [2.97, -2.97], "Fe2": [3.05, -3.05], "V": [1.78, -1.78], "Se1": [0.05, -0.05], "Se2": [0.08, -0.08], "Se3": [0.11, -0.11]}, "list_of_orders": [{"order": "the ground state's order (spins opposed in none of the Fe1–Fe1 pairs at 2.43 Å, all of the Fe2–Fe2 pairs at 2.61 Å, all of the Fe2–V pairs at 2.70 Å, all of the Fe1–V pairs at 2.79 Å and none of the Fe1–Fe2 pairs at 5.66 Å)", "energy_meV_per_magnetic_atom": -18.6}, {"order": "spins opposed in none of the Fe1–Fe1 pairs at 2.43 Å, all of the Fe2–Fe2 pairs at 2.61 Å, all of the Fe2–V pairs at 2.70 Å, all of the Fe1–V pairs at 2.79 Å and all of the Fe1–Fe2 pairs at 5.66 Å", "energy_meV_per_magnetic_atom": -18.2}, {"order": "spins opposed in none of the Fe1–Fe1 pairs at 2.43 Å, none of the Fe2–Fe2 pairs at 2.61 Å, all of the Fe2–V pairs at 2.70 Å, all of the Fe1–V pairs at 2.79 Å and all of the Fe1–Fe2 pairs at 5.66 Å", "energy_meV_per_magnetic_atom": -1.2}, {"order": "Fe opposed to V (spins opposed in none of the Fe1–Fe1 pairs at 2.43 Å, none of the Fe2–Fe2 pairs at 2.61 Å, all of the Fe2–V pairs at 2.70 Å, all of the Fe1–V pairs at 2.79 Å and none of the Fe1–Fe2 pairs at 5.66 Å)", "energy_meV_per_magnetic_atom": 0}, {"order": "spins opposed in all of the Fe1–Fe1 pairs at 2.43 Å, all of the Fe2–Fe2 pairs at 2.61 Å, all of the Fe2–V pairs at 2.70 Å, all of the Fe1–V pairs at 2.79 Å and all of the Fe1–Fe2 pairs at 5.66 Å", "energy_meV_per_magnetic_atom": 171}]}, "ground_state": {"method": "r²SCAN+rVV10", "program": "dft", "energy_above_hull_meV_per_atom": 41}, "notes_on_the_results": {"notes": ["By their coarse meshes of k-points, the list's energies can be several meV off.", "Spins are parallel out to 2.39 Å, and opposed in all of the Fe1–V pairs at 2.70 Å and in all of the Fe2–V pairs at 2.71 Å.", "This is the lowest state found from 49 collinear starts. The list's distances and energies, per Fe or V atom, are from rougher runs with fewer k-points, on the structure relaxed from parallel spins. With the two compared states relaxed and with the full k-points, this state lies 50 meV per Fe or V atom below the state that parallel spins led to. Some spins of a parallel start turned over by themselves, so there is no relaxed parallel state to compare with. The list leaves out further states, from +41 up.", "This order ends lower than in the list, after a relaxation that strains the crystal by up to 2.4% and shifts atoms by up to 0.13 Å."]}}